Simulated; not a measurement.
{"material": "amorphous SiO₂/largely crystalline HfO₂ with an oxide layer of 75% P and 25% Al", "family": "dipole layers between amorphous silica and largely crystalline hafnia", "design": {"dopant": "P", "codopant": "Al", "share": 25}, "added_cations_1e14_per_cm2": {"Al": 1.81, "P": 5.44}, "method": "Learned potentials made this structure. NEP89 quenched the two films, and PET-MAD relaxed them, and then, with every mass set to 25 u, melted the middle of the stack at 5000 K, held it at 3200 K for 4.5 ps, cooled it to 1400 K in 9 ps and then to 100 K, and relaxed it. r²SCAN at 500 eV (PAW, Γ point, dipole correction) then relaxed it for up to 12 steps, towards 0.12 eV/Å. Atoms tagged 0 stayed where the potentials put them, and those tagged 2 moved as one body. The undoped stacks' and crystalline oxides' values were calculated beforehand in the DFT code, with the same PAW files. A threshold shift is the vacuum step of a blank, which is the same stack with a layer of HfO₂, less this stack's. In trials with P alone, no chain of bonds joined the silica to the hafnia in 3 of 16 cells. The shift of such a cell is that of two separate faces with the oxide between them, and not of a bonded gate stack.", "check_against_measurements": "This method missed its check: for six elements, differences between mean shifts were 0.32 V off, where 0.25 was allowed and predicting no change gives 0.44. That supports a large change's direction, and not its size. The other quantities are unchecked. Measured with Al alone, in other stacks: +40 mV for each 10¹⁴/cm² (Suarez-Segovia et al., IEEE Electron Device Letters), and +0.12 V for 0.56 nm of its oxide (Zheng et al., IEEE Transactions on Electron Devices, 2022). No measured shift was compared for P.", "limits": "There is no silicon channel, gate metal or fixed charge, and the layer was put at the interface by hand. The potentials have no explicit long-range electrostatics. PET-MAD's energies favour large dipoles more than r²SCAN's do, so it probably exaggerates differences between layers. The slab's free faces can set its gap. The melt's height is fixed by an assumed volume for each oxide, which the added thickness mostly repeats.", "note": "This is one small glass. Its step scatters from glass to glass by 0.6 to 1.2 V, depending on the layer, so only the mean of many is a prediction. A state's shares are as the DFT code divides it among the atoms, and another division would give other shares.", "zero_of_the_shifts": "The blank only adds HfO₂ to HfO₂, which should shift nothing, yet its vacuum step lies 0.26 ± 0.05 V from that of the stack with no layer, for an unknown cause. So the zero of these shifts is unsure by about that much, and those from the blank were mostly more negative than the measured ones.", "threshold_shift_of_all_cells_V": {"mean": -0.291, "standard_error": 0.093, "cells": 126, "mean_from_the_stack_with_no_layer": -0.027}, "r2SCAN": {"vacuum_step_hafnia_less_silica_eV": -1.342, "slab_gap_eV": 4.241, "highest_filled_state_shares": {"O": 0.95, "Si": 0.0, "Hf": 0.05, "Al": 0.0, "P": 0.0}, "lowest_empty_state_shares": {"O": 0.38, "Si": 0.0, "Hf": 0.62, "Al": 0.0, "P": 0.0}, "threshold_shift_V": 0.287, "largest_force_left_eV_per_angstrom": 0.104, "dopants": {"Al": {"effective_coordination_number": 3.97, "oxygen_bond_angstrom": 1.761, "share_of_its_oxygens_on_Si": 0.0, "share_of_its_oxygens_on_Hf": 0.5}, "P": {"effective_coordination_number": 3.88, "oxygen_bond_angstrom": 1.536, "share_of_its_oxygens_on_Si": 0.1, "share_of_its_oxygens_on_Hf": 0.48}}, "Si_O_Si_bridges": 46, "oxygens_on_one_Si": 3, "O_O_bonds": 0}, "structure_from_the_learned_potentials": {"cell_angstrom": [10.5, 10.5, 30.0], "elements": "O Si O O O Si Si Si Si O O Si O O Si O O Si O O O Si O O O O O Si Si Si O O O O O Si O Si O Si O O O Si Si O O O Si Si O O Si O Si O O O O O O Si O O Si O O O O O O Si Hf O O Hf O Hf O Hf O O Hf O Hf O O O O O Hf Hf Hf O O Hf O O O Hf O Hf O Hf O O O O Hf Hf Hf Hf O Hf O O O Hf O O O O O Hf O Hf O O O O Hf O O O O Hf O O O O O Hf O O O O Al P Al P O P O P O O O O O O O O P O O O O P O O", "tags": "00010110100001111010110111100011010001011100000110011110100001100101011122221121112222111111222122112222111122111222211221212211111221112122221111111111111111111111111111", "positions_angstrom": [[9.705, 2.914, 5.336], [5.353, 4.503, 6.746], [2.316, 9.972, 5.86], [6.25, 3.696, 10.53], [0.91, 6.389, 7.676], [9.635, 9.182, 11.51], [5.367, 10.035, 11.822], [0.956, 6.766, 6.077], [1.523, 7.453, 11.557], [6.154, 0.969, 7.942], [7.594, 1.298, 5.774], [10.492, 2.656, 8.486], [0.578, 3.699, 7.39], [8.025, 9.681, 7.152], [4.828, 3.566, 9.731], [1.703, 7.458, 9.953], [2.314, 10.333, 10.285], [9.18, 1.547, 6.112], [6.486, 0.169, 12.871], [6.654, 5.392, 6.367], [0.98, 3.828, 11.755], [2.452, 10.218, 11.904], [1.204, 1.643, 8.864], [1.449, 0.741, 12.658], [9.606, 10.134, 12.851], [5.497, 0.082, 10.328], [8.676, 4.52, 11.347], [7.882, 5.614, 7.373], [3.874, 9.891, 6.397], [2.011, 6.292, 8.862], [10.449, 7.798, 11.818], [6.956, 6.295, 10.582], [5.508, 2.968, 6.23], [2.169, 6.029, 12.002], [10.183, 0.298, 5.763], [0.75, 9.684, 6.326], [4.953, 0.424, 5.694], [6.801, 7.889, 10.683], [9.308, 1.839, 7.711], [2.241, 4.642, 11.131], [9.674, 2.234, 12.469], [3.74, 4.064, 10.904], [0.666, 5.363, 5.254], [6.073, 1.426, 6.376], [3.725, 6.947, 6.559], [9.153, 5.271, 6.528], [5.13, 4.514, 8.368], [1.851, 4.876, 9.562], [9.922, 3.447, 11.415], [10.303, 4.247, 6.069], [4.221, 5.457, 6.102], [9.854, 3.068, 9.865], [1.014, 0.064, 9.308], [10.274, 10.105, 10.314], [7.448, 4.752, 10.252], [3.804, 10.355, 7.961], [10.033, 7.807, 17.982], [2.442, 7.147, 5.623], [4.506, 8.368, 6.322], [0.769, 9.697, 7.959], [0.193, 8.203, 5.86], [7.432, 8.607, 8.015], [5.66, 8.429, 11.72], [7.91, 7.113, 8.023], [4.909, 0.551, 8.911], [2.277, 8.661, 12.305], [7.689, 4.542, 8.594], [4.346, 2.08, 9.316], [3.37, 6.848, 8.156], [3.955, 0.043, 12.373], [6.376, 8.54, 9.22], [10.437, 0.998, 13.2], [0.884, 6.539, 24.308], [0.876, 2.537, 22.74], [0.884, 5.062, 22.924], [4.382, 1.285, 24.32], [3.185, 1.18, 19.805], [2.747, 10.247, 18.646], [2.634, 5.389, 24.74], [7.932, 2.247, 20.53], [0.262, 6.179, 16.164], [8.81, 5.629, 17.524], [6.131, 3.948, 23.214], [6.134, 0.137, 24.746], [0.88, 1.282, 24.319], [7.88, 10.316, 22.925], [5.59, 1.037, 17.405], [4.41, 9.121, 18.978], [2.66, 9.012, 21.121], [9.885, 6.577, 20.519], [6.016, 4.834, 18.998], [4.438, 2.428, 20.647], [7.882, 6.538, 24.31], [4.378, 7.786, 22.732], [0.882, 10.317, 22.918], [9.354, 4.981, 19.469], [2.631, 2.579, 24.694], [7.877, 2.538, 22.734], [9.124, 2.756, 16.252], [9.6, 10.362, 18.698], [6.134, 7.828, 24.688], [7.881, 1.287, 24.318], [4.383, 10.313, 22.931], [2.632, 3.947, 23.218], [7.836, 1.033, 18.42], [7.327, 9.28, 14.718], [2.909, 0.378, 16.852], [7.712, 3.527, 18.814], [6.132, 9.2, 23.216], [9.631, 9.203, 23.204], [6.234, 10.161, 18.866], [2.791, 4.93, 19.508], [7.972, 9.166, 19.218], [4.382, 6.533, 24.315], [2.626, 7.831, 24.685], [9.624, 2.583, 24.696], [7.878, 7.788, 22.725], [0.858, 8.055, 20.606], [2.315, 6.822, 19.926], [9.633, 5.393, 24.738], [4.381, 5.062, 22.925], [6.146, 3.681, 20.972], [9.632, 7.834, 24.675], [4.25, 7.818, 20.604], [4.378, 2.534, 22.735], [2.63, 9.199, 23.21], [4.346, 3.632, 18.982], [6.071, 3.85, 16.746], [7.464, 6.051, 19.803], [6.12, 8.646, 20.959], [8.043, 7.774, 20.656], [9.633, 0.139, 24.736], [6.132, 5.387, 24.738], [9.63, 9.013, 21.128], [0.944, 9.562, 19.166], [7.314, 2.242, 16.959], [2.627, 0.136, 24.739], [4.636, 5.933, 20.126], [7.881, 5.066, 22.922], [0.884, 7.788, 22.721], [6.129, 2.579, 24.689], [9.63, 3.95, 23.219], [2.801, 3.792, 21.084], [9.474, 1.07, 20.24], [6.63, 8.88, 17.067], [5.169, 6.121, 17.599], [4.315, 1.04, 16.16], [7.851, 8.936, 16.198], [1.13, 4.825, 16.922], [4.001, 6.176, 16.613], [3.526, 7.482, 16.179], [5.226, 3.846, 15.371], [8.565, 7.534, 15.926], [6.486, 0.112, 14.424], [2.819, 5.303, 17.299], [1.027, 3.251, 16.134], [0.776, 4.651, 18.674], [4.389, 5.206, 15.397], [6.083, 3.784, 14.191], [6.078, 1.077, 20.365], [8.162, 8.675, 11.089], [4.208, 2.695, 15.558], [9.592, 6.81, 16.954], [0.196, 1.186, 17.378], [0.087, 1.303, 14.817], [7.222, 1.251, 15.079], [8.905, 9.916, 16.621], [0.006, 2.097, 16.172], [9.292, 3.76, 20.998], [5.065, 10.484, 14.918]]}, "structure_after_r2SCAN": {"cell_angstrom": [10.5, 10.5, 30.0], "elements": "O Si O O O Si Si Si Si O O Si O O Si O O Si O O O Si O O O O O Si Si Si O O O O O Si O Si O Si O O O Si Si O O O Si Si O O Si O Si O O O O O O Si O O Si O O O O O O Si Hf O O Hf O Hf O Hf O O Hf O Hf O O O O O Hf Hf Hf O O Hf O O O Hf O Hf O Hf O O O O Hf Hf Hf Hf O Hf O O O Hf O O O O O Hf O Hf O O O O Hf O O O O Hf O O O O O Hf O O O O Al P Al P O P O P O O O O O O O O P O O O O P O O", "tags": "00010110100001111010110111100011010001011100000110011110100001100101011122221121112222111111222122112222111122111222211221212211111221112122221111111111111111111111111111", "positions_angstrom": [[9.705, 2.914, 5.336], [5.353, 4.503, 6.746], [2.316, 9.972, 5.86], [6.242, 3.652, 10.516], [0.91, 6.389, 7.676], [9.549, 9.124, 11.376], [5.304, 9.959, 11.744], [0.956, 6.766, 6.077], [1.455, 7.42, 11.54], [6.154, 0.969, 7.942], [7.594, 1.298, 5.774], [10.492, 2.656, 8.486], [0.578, 3.699, 7.39], [7.999, 9.68, 7.197], [4.816, 3.558, 9.729], [1.728, 7.456, 9.951], [2.272, 10.297, 10.274], [9.18, 1.547, 6.112], [6.48, 0.101, 12.707], [6.654, 5.392, 6.367], [0.962, 3.768, 11.738], [2.388, 10.17, 11.888], [1.204, 1.643, 8.864], [1.375, 0.683, 12.641], [9.496, 10.045, 12.726], [5.512, 0.028, 10.281], [8.657, 4.48, 11.348], [7.882, 5.614, 7.373], [3.874, 9.891, 6.397], [2.011, 6.292, 8.862], [10.36, 7.74, 11.688], [6.904, 6.24, 10.569], [5.508, 2.968, 6.23], [2.08, 5.994, 12.003], [10.183, 0.298, 5.763], [0.75, 9.684, 6.326], [4.953, 0.424, 5.694], [6.708, 7.827, 10.598], [9.308, 1.839, 7.711], [2.206, 4.617, 11.124], [9.644, 2.182, 12.475], [3.718, 4.07, 10.886], [0.666, 5.363, 5.254], [6.073, 1.426, 6.376], [3.725, 6.947, 6.559], [9.153, 5.271, 6.528], [5.13, 4.514, 8.368], [1.816, 4.878, 9.56], [9.896, 3.398, 11.42], [10.303, 4.247, 6.069], [4.221, 5.457, 6.102], [9.838, 3.034, 9.866], [0.991, 0.065, 9.296], [10.224, 10.1, 10.254], [7.434, 4.715, 10.249], [3.804, 10.355, 7.961], [9.472, 6.925, 17.85], [2.442, 7.147, 5.623], [4.506, 8.368, 6.322], [0.769, 9.697, 7.959], [0.193, 8.203, 5.86], [7.365, 8.584, 8.004], [5.578, 8.353, 11.653], [7.91, 7.113, 8.023], [4.909, 0.551, 8.911], [2.169, 8.631, 12.319], [7.689, 4.542, 8.594], [4.334, 2.066, 9.332], [3.37, 6.848, 8.156], [3.906, -0.009, 12.301], [6.224, 8.431, 9.128], [10.34, 0.87, 13.139], [0.419, 6.358, 23.88], [0.411, 2.355, 22.312], [0.419, 4.881, 22.496], [3.917, 1.104, 23.893], [2.724, 0.993, 19.334], [2.193, 10.125, 18.123], [2.169, 5.207, 24.313], [7.477, 2.107, 20.184], [-0.196, 5.786, 15.726], [8.258, 5.04, 16.912], [5.667, 3.767, 22.786], [5.669, -0.045, 24.319], [0.416, 1.1, 23.892], [7.415, 10.134, 22.498], [5.317, 0.923, 17.089], [3.91, 9.014, 18.557], [2.17, 8.79, 20.712], [9.381, 6.328, 20.328], [5.57, 4.669, 18.552], [3.984, 2.221, 20.221], [7.418, 6.356, 23.883], [3.914, 7.604, 22.305], [0.417, 10.136, 22.491], [8.928, 4.861, 19.028], [2.166, 2.397, 24.267], [7.412, 2.357, 22.307], [9.016, 2.4, 16.314], [9.197, 10.16, 18.724], [5.67, 7.646, 24.26], [7.416, 1.105, 23.891], [3.918, 10.132, 22.504], [2.167, 3.765, 22.791], [7.522, 0.84, 18.191], [7.314, 9.158, 14.504], [2.668, 0.156, 16.348], [7.27, 3.346, 18.492], [5.667, 9.018, 22.788], [9.166, 9.021, 22.777], [5.792, 9.969, 18.521], [2.377, 4.708, 19.08], [7.52, 8.978, 18.907], [3.918, 6.351, 23.888], [2.161, 7.649, 24.258], [9.16, 2.401, 24.269], [7.413, 7.606, 22.298], [0.418, 7.738, 20.192], [1.898, 6.584, 19.526], [9.168, 5.212, 24.31], [3.916, 4.88, 22.497], [5.676, 3.513, 20.568], [9.168, 7.652, 24.248], [3.773, 7.662, 20.154], [3.914, 2.353, 22.308], [2.166, 9.018, 22.783], [3.921, 3.427, 18.556], [5.71, 3.67, 16.44], [7.05, 5.907, 19.254], [5.65, 8.45, 20.53], [7.593, 7.536, 20.258], [9.168, -0.043, 24.308], [5.668, 5.205, 24.311], [9.218, 8.855, 20.625], [0.493, 9.133, 18.68], [7.064, 2.12, 16.756], [2.163, -0.045, 24.312], [4.215, 5.771, 19.664], [7.417, 4.884, 22.495], [0.42, 7.606, 22.294], [5.664, 2.398, 24.262], [9.165, 3.769, 22.792], [2.363, 3.597, 20.66], [9.066, 0.95, 20.155], [6.344, 8.722, 16.734], [4.745, 5.982, 17.149], [4.112, 0.844, 15.787], [7.655, 8.702, 16.007], [0.784, 4.551, 16.544], [3.608, 5.969, 16.13], [3.109, 7.225, 15.589], [4.984, 3.648, 15.01], [8.198, 7.238, 15.651], [6.454, -0.027, 14.246], [2.434, 5.122, 16.855], [0.887, 2.908, 15.937], [0.383, 4.43, 18.28], [4.059, 4.948, 14.978], [5.956, 3.644, 13.919], [5.619, 0.896, 19.996], [8.084, 8.64, 10.899], [4.009, 2.453, 15.088], [9.085, 6.258, 16.546], [0.17, 0.857, 17.332], [-0.128, 0.954, 14.779], [7.154, 1.118, 14.916], [8.772, 9.516, 16.572], [-0.116, 1.755, 16.122], [8.835, 3.642, 20.568], [5.031, 10.266, 14.691]]}, "run_times": ["melt and quench of 2 cells with the learned potential PET-MAD, 64 runs (170 atoms): 2,314 to 6,516 s each on 4 vCPUs (AMD EPYC, Intel Xeon).", "r²SCAN relaxation, 128 runs (170 atoms): 113 to 1,440 s each on 16 vCPUs (AMD EPYC, Intel Xeon).", "HSE06 single point, 3 runs (170 atoms): 576 to 967 s each on 16 vCPUs (AMD EPYC, Intel Xeon)."]}